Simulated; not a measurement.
{"formula": "FeCl2·2H2O", "space_group": "C2/m", "property": "band gap and magnetic moments under pressure", "method": {"name": "r²SCAN+U+rVV10 (U = 2.5 eV on Fe), from cells of slightly less and more volume with the shape and atoms relaxed, at 0 K", "program": "dft", "known_error": "In our tests of r²SCAN on nine mostly stiff crystals without moments, the gap's dE/d ln V was on average 1.0 eV from the measured one and its dE/dP 7 meV per GPa, though a soft crystal's error per GPa can be many times that, and those tests say nothing of a magnet's slopes."}, "notes": ["Its molecules, chains or layers are only weakly bound to one another, so the modulus, and any slope per GPa, is rough.", "The remaining notes are on the crystal's structure and ground state.", "In our tests on oxides, the gap in r²SCAN with a U missed measured ones by 0.5 eV on average, and was about as often too wide as too narrow.", "r²SCAN+U+rVV10 can choose the wrong magnetic order, or give one to a crystal that really has none."], "caution": "Some of these results are doubtful; see the notes after them.", "structure": {"cell": {"a": 7.184, "b": 8.418, "c": 3.634, "beta": 97.61}, "sites": [["Fe", "2a", 0, 0, 0], ["O", "4g", 0, 0.2437, 0], ["H", "8j", 0.0841, 0.3121, 0.1629], ["Cl", "4i", 0.2442, 0, 0.5521]], "relaxed_in": "r²SCAN+U+rVV10 (U = 2.5 eV on Fe)", "starting_structure": "a measured one from the Crystallography Open Database"}, "values": {"gap_slope_with_pressure_meV_per_GPa": -37.5, "gap_slope_with_log_volume_eV": 0.96, "least_direct_gap_slope_with_log_volume_eV": 0.99, "log_moment_slope_with_log_volume": 0.01, "hydrostatic_bulk_modulus_GPa": 25.6}, "ground_state": {"method": "r²SCAN+U+rVV10", "program": "dft", "energy_above_hull_meV_per_atom": 0, "band_gap_eV": 3.37, "magnetic_order": "antiferromagnetic"}, "notes_on_the_results": {"notes": ["With 2% less and more volume (steps of 0.02 in ln V), and the shape and atoms relaxed, in the same magnetic order, the pressure changes by +0.55 and −0.48 GPa, which is a bulk modulus of 25.6 GPa. Each 1% of volume changes a by 0.54%, b by 0.28% and c by 0.26%, and the angles too.", "The r²SCAN+U+rVV10 gap changes by −19 meV when squeezed and by +19 meV when stretched, so dE/d ln V is 0.96 eV and dE/dP is −37.5 meV per GPa.", "The least direct gap changes by −20 meV when squeezed and by +20 meV when stretched, so its dE/d ln V is 0.99 eV and its dE/dP is −38.8 meV per GPa.", "The integral of the spin density's size, which is 0.44 μB per atom, changes by −0.02% when squeezed and by +0.02% when stretched, so d ln m/d ln V is 0.01.", "A slope of under 1 eV in the volume is within the method's error, so even its sign is unsure."]}, "run_times": {"this_property": ["r²SCAN+U+rVV10 relaxation in a fixed cell, 9 runs (18 atoms, 180 k-points, spin-polarised): from 19 s to 42 s (both of those: 1 step) on 16 vCPUs, summing to 4.1 min.", "r²SCAN+U+rVV10 single point with band energies, 3 runs (18 atoms, 180 k-points, bands at 61 k-points, spin-polarised): 17 to 21 s each on 16 vCPUs (AMD EPYC), summing to 56 s.", "Together these used 81 vCPU-minutes."]}}